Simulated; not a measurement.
{"formula": "Cs2PbBrCl3", "space_group": "I4mm", "property": "refractive index and optical absorption", "method": {"name": "r²SCAN+rVV10 by independent particles, moved to HSE06's gap, without excitons, local fields, phonons or spin–orbit coupling", "program": "dft", "known_error": "In our tests on 54 crystals with direct gaps over 1.2 eV, it missed the refractive index measured below the gap by 3% on average, while Abbe numbers were about a quarter too high, and absorption near the edge was often only half the measured."}, "notes": ["If p, d or f levels of Pb form a band edge, spin–orbit coupling mixes them, which can shrink the spread between polarisations.", "The onsets share the error of HSE06's gap. In our tests on ten halides of Tl or Pb, HSE06 without spin–orbit coupling missed the measured gap by 0.3 eV on average, either way.", "If this is a halide perovskite, its gap with the coupling is far too narrow: in our tests by 0.5 eV with germanium, and in static cubic cells by 1.1 to 2.1 with tin and 1.5 with lead.", "Coordinates of k are in the reciprocal axes of the conventional cell.", "The remaining notes are on the crystal's structure and ground state.", "Without spin–orbit coupling, the gap in r²SCAN+rVV10 of a halide of Tl or Pb is typically about 10% too narrow.", "With spin–orbit coupling a gap in r²SCAN+rVV10 is usually too narrow, so it needn't be nearer the real one than the gap without."], "caution": "Some of these results are doubtful; see the notes after them.", "values": {"refractive_index_at_long_wavelengths": 1.81, "electronic_permittivity": 3.27, "refractive_index_at_589_nm": 1.87, "refractive_index_at_589_nm_by_polarisation": {"across c": 1.89, "along c": 1.85}, "birefringence_at_long_wavelengths": 0.011, "birefringence_at_589_nm": 0.033, "abbe_number": 15, "onset_of_direct_absorption_at_1_per_μm_eV": 3.27, "onset_above_band_gap_eV": 0.0, "onset_of_direct_absorption_at_10_per_μm_eV": 4.2, "direct_absorption_at_589_nm_per_μm": 0, "efficiency_of_an_ideal_solar_cell_0.5_μm_thick_by_direct_absorption_percent": 2.4}, "structure": {"cell": {"a": 5.595, "c": 17.595}, "sites": [["Cs", "2a", 0, 0, 0], ["Cs", "2a", 0, 0, 0.2755], ["Pb", "2a", 0, 0, 0.6305], ["Br", "2a", 0, 0, 0.802], ["Cl", "2a", 0, 0, 0.4697], ["Cl", "4b", 0, 0.5, 0.1339]], "relaxed_in": "r²SCAN+rVV10", "starting_structure": "a calculated one from the Open Quantum Materials Database"}, "ground_state": {"method": "r²SCAN+rVV10", "program": "dft", "energy_above_hull_meV_per_atom": 22, "magnetic_order": "none"}, "notes_on_the_results": {"notes": ["Every transition is moved up by 0.40 eV, which makes the least direct gap 3.26 eV, as in HSE06. That is also its band gap.", "The transition across r²SCAN+rVV10's least direct gap, at the zone-boundary point k = (0.5, 0.5, 0), is allowed: its Kane energy 2|p|²/m is 3.43 eV, as a mean over polarisations (5.1 across c and 0.00 along c). Another strong transition lies only 0.11 eV higher, and isn't counted.", "Some polarisation reaches 1 per μm at 3.26 eV, and at 4.25 eV all of them do, a spread of 0.99 eV. By axis, it is first reached at 3.26 eV across c and 4.25 eV along c.", "Up to 10 eV, the mean ε₂, smoothed by 0.1 eV, has peaks of 1.7 at 4.6 eV, 4.0 at 5.9 eV, 2.4 at 7.6 eV and 2.8 at 8.7 eV.", "Spin–orbit coupling, which is left out, narrows the least direct gap by 0.92 eV, and may move the onsets by as much. The Abbe number would be lower, with the edge so near to blue light. A solar cell's efficiency could be far from this one."]}, "run_times": {"this_property": ["HSE06 single point with band energies (7 atoms, 32 k-points, bands at 1 k-point): 12 s on 16 vCPUs (Intel Xeon).", "r²SCAN+rVV10 single point with independent-particle optics (7 atoms, 75 k-points, 77 bands, k·p interpolation between the k-points): 43 s on 4 vCPUs (Intel Xeon).", "r²SCAN+rVV10 single point with independent-particle optics (7 atoms, 75 k-points, 1 k-point for the optics, 19 empty bands): 45 s on 4 vCPUs (Intel Xeon).", "Together these used 9.1 vCPU-minutes."]}}